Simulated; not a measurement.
{"formula": "Li6H5F", "space_group": "C2/m", "property": "effective masses", "method": {"name": "r²SCAN without spin–orbit coupling or phonons, as the bare bands' conductivity masses, averaged over each edge's carriers at 300 K", "program": "The DFT code and BoltzTraP2 26.3.1", "known_error": "In our tests against HSE06 with spin–orbit coupling, r²SCAN's mean masses were 8% off for the electrons of 12 semiconductors and 13% off for the holes of nine, which were mostly too light."}, "notes": ["A carrier's mass is the harmonic mean over directions.", "The distance to the next band is the least at one k-point, among the states within 0.1 eV of the edge.", "Coordinates of k are in the reciprocal axes of the conventional cell.", "The remaining notes are on the crystal's structure and ground state.", "The gap in r²SCAN is typically 20 to 30% too narrow, by our tests."], "structure": {"cell": {"a": 4.913, "b": 8.507, "c": 4.913, "beta": 109.49}, "sites": [["Li", "4i", 0.2521, 0, 0.7471], ["Li", "8j", 0.2483, 0.3348, 0.7496], ["H", "2a", 0, 0, 0], ["H", "4g", 0, 0.3327, 0], ["H", "4h", 0, 0.1666, 0.5], ["F", "2d", 0, 0.5, 0.5]], "relaxed_in": "r²SCAN", "starting_structure": "a calculated one from the Alexandria database"}, "values": {"electron_mass_mₑ": 0.55, "electron_masses_by_direction_mₑ": {"along [10−1]": 0.29, "along [101]": 0.82, "along b": 1.2}, "electron_density_of_states_mass_mₑ": 0.73, "effective_density_of_conduction_states_at_300_K_per_cm3": 1.6e+19, "conduction_bottom_at": "zone-boundary point k = (0, 1, 0)", "distance_to_the_next_conduction_band_eV": 1.28, "hole_mass_mₑ": 0.85, "hole_masses_by_direction_mₑ": {"at 15° from [10−1]": 0.76, "across that direction": 0.9}, "hole_density_of_states_mass_mₑ": 2.0, "effective_density_of_valence_states_at_300_K_per_cm3": 7e+19, "valence_top_at": "near k = (0.35, 0, 0.35)", "distance_to_the_next_valence_band_eV": 0.73}, "ground_state": {"method": "r²SCAN", "program": "dft", "energy_above_hull_meV_per_atom": 11, "magnetic_order": "none"}, "run_times": {"this_property": ["r²SCAN single point with band energies, 2 runs (12 atoms, 96 k-points): 3 s (bands at 1 k-point) and 12 s (bands at 165 k-points) on 4 vCPUs (Intel Xeon).", "r²SCAN single point with band energies, 4 runs (12 atoms, 96 k-points): from 4 s to 6 s (both of those: bands at 320 k-points) on 16 vCPUs (Intel Xeon), summing to 21 s.", "BoltzTraP2, band interpolation and Boltzmann transport (12 atoms, 2 bands, 697 irreducible k-points): 14 s on 4 vCPUs (AMD EPYC).", "Together these used 7.5 vCPU-minutes."]}}